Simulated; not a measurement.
{"formula": "VRh8Ga2", "space_group": "C2/m", "property": "relaxed structure and formation energy", "method": {"name": "r²SCAN", "program": "dft", "known_error": "On alloys and other crystals with few anions or none in our tests, it missed measured formation enthalpies by 0.05 eV per atom and volumes by 1.5% on average. Its competing phases and elements may have used any of our builds. Put on one zero, their energies agreed within 0.13 meV per atom in nine of ten, but about one magnetic run in fifty ended in another state."}, "notes": ["A learned potential took the relaxation's first steps, and DFT finished it. No distortion of lower symmetry was looked for, except any that an order of spins or orbitals brings, so the crystal may be unstable against one.", "The hull is built from a list of measured and predicted phases of these elements, in the same method. Most of those were relaxed by a learned potential and then loosely by DFT, which in a few left the potential's cell as it was.", "In our tests the cohesive energies of 22 transition metals missed by 0.4 eV per atom on average, and a compound carries its elements' errors in proportion.", "The states at the Fermi level are averaged over about 0.1 eV.", "A label such as Rh1 counts that element's sites, in the structure's order.", "The formation energy is relative to bcc V, fcc Rh and α-Ga.", "Our list of phases has no other structure of this formula, so none was compared."], "values": {"formation_energy_eV_per_atom": -0.354, "energy_above_hull_meV_per_atom": 70, "cohesive_energy_eV_per_atom": 5.25, "band_gap_eV": 0.0, "states_at_fermi_level_per_eV_per_atom": 0.79, "unenhanced_sommerfeld_coefficient_mJ_per_K2_per_mol_of_atoms": 1.85, "density_g_per_cm3": 11.17, "volume_Å3_per_atom": 13.7, "magnetic_order": "none", "dimensions_of_bonding": 3, "is_polar": false, "nearest_neighbours_Å": {"Rh–Ga": 2.57, "Rh–Rh": 2.59, "V–Rh": 2.59}, "neighbours": {"V": "12 Rh at 2.59 to 2.70 Å [cuboctahedron]", "Rh1": "3 Ga (2 at 2.63 and 1 at 2.65 Å), 1 V at 2.67 Å and 8 Rh at 2.69 to 2.84 Å [cuboctahedron]", "Rh2": "3 Ga (1 at 2.57 and 2 at 2.69 Å), 1 V at 2.59 Å and 8 Rh at 2.67 to 2.75 Å [cuboctahedron]", "Rh3": "7 Rh at 2.59 to 2.75 Å, 2 V at 2.64 Å and 3 Ga (2 at 2.71 and 1 at 2.79 Å) [cuboctahedron]", "Rh4": "9 Rh at 2.59 to 2.79 Å, 1 Ga at 2.64 Å and 2 V at 2.70 Å [cuboctahedron]", "Ga": "10 Rh at 2.57 to 2.79 Å and 2 Ga at 2.88 Å [cuboctahedron]"}, "shortest_distances_of_other_pairs_Å": {"V–Ga": 3.71, "V–V": 3.86}, "lowest_mixture_of_other_formulas": [{"formula": "VRh5", "space_group": "Cmmm", "share_of_atoms": 0.545, "formation_energy_eV_per_atom": -0.291, "structure_is_from": "OQMD"}, {"formula": "Rh2Ga", "space_group": "Pnma", "share_of_atoms": 0.273, "formation_energy_eV_per_atom": -0.487, "structure_is_from": "Alexandria"}, {"formula": "RhGa", "space_group": "Pm-3m", "share_of_atoms": 0.182, "formation_energy_eV_per_atom": -0.727, "structure_is_from": "the Materials Project"}], "energy_above_that_mixture_meV_per_atom": 70}, "structure": {"cell": {"a": 13.485, "b": 3.858, "c": 6.047, "beta": 106.65}, "sites": [["V", "2a", 0, 0, 0], ["Rh", "4i", 0.0972, 0, 0.4524], ["Rh", "4i", 0.1781, 0, 0.9156], ["Rh", "4i", 0.3667, 0, 0.8239], ["Rh", "4i", 0.4584, 0, 0.2726], ["Ga", "4i", 0.2755, 0, 0.3483]], "relaxed_in": "r²SCAN", "before_relaxation": {"source": "a calculated one from the Alexandria database", "space_group": "C2/m", "cell": {"a": 13.636, "b": 3.892, "c": 6.108, "beta": 106.51}, "sites": [["V", "2a", 0, 0, 0], ["Rh", "4i", 0.0974, 0, 0.4525], ["Rh", "4i", 0.1782, 0, 0.9149], ["Rh", "4i", 0.3666, 0, 0.8239], ["Rh", "4i", 0.4584, 0, 0.272], ["Ga", "4i", 0.2756, 0, 0.3477]]}}, "notes_on_the_results": {"notes": ["No lower state came from starting with parallel or opposed spins."]}, "run_times": {"relaxation_and_ground_state": ["The learned potential PET-OMat, first guess at the structure, which DFT may not use (11 atoms): 10 s on 4 vCPUs (Intel Xeon).", "r²SCAN single point, 2 runs (11 atoms): 15 s (225 k-points, light settings) and 26 s (72 k-points, spin-polarised) on 4 vCPUs (Intel Xeon).", "r²SCAN single point, 21 runs (11 atoms): from 5 s to 26 s (both of those: 225 k-points, spin-polarised, light settings) on 16 vCPUs, summing to 3.2 min.", "r²SCAN relaxation (11 atoms, 240 k-points, 6 steps): 21 s on 16 vCPUs (Intel Xeon).", "r²SCAN single point with band energies (11 atoms, 336 k-points, bands at 404 k-points): 10 s on 16 vCPUs (AMD EPYC).", "Together these used 63 vCPU-minutes."]}}